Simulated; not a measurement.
{"formula": "GaSb", "space_group": "F-43m", "property": "a dopant's or impurity's charge states, levels and formation energy", "of": {"defect": "Mn on Ga's site"}, "series": ["Guests on Ga's site in GaSb (F-43m)", "Mn on Ga's site in different crystals"], "results": {"r²SCAN+rVV10": {"method": {"name": "r²SCAN+rVV10 supercell at one k-point, searched from several starting structures in PBEsol, corrected for its size, and set against HSE06's band edges, with the energies of the states that are stable or nearly so from a larger supercell of 128 atoms at four k-points", "program": "VASP 6.6.1 for the supercells and the alignment of the band edges, and our DFT code for the host's permittivities, gap in HSE06 and competing phases, with our own scripts for the search, the relaxations and the size correction", "known_error": "As it's run here, against 45 measured levels of 3d metals on a site (19 in Si or Ge), this method was 0.21 eV off on average, or 17% of the gap (101% at worst), and mostly too high, where guessing mid-gap is 24% off. Any that it didn't find in the gap (8) count as at its edge. That missed our pass mark, since it often mistook the change from one guest to another. As it's run here, 30 levels of 3d metals were 0.19 eV from measured ones on average, or 22% of their mean depth, and mostly too high. Any that it didn't find in the gap (1) count as at its edge. The tests of the method as it's run here weren't blind: the calculation, and our rules for which values count, were refined after results on those cases had been seen, though nothing was fitted to them. With earlier builds and no larger supercell, a blind test passed our mark on 28 levels of Ti to Cu, nearly all in tetrahedral semiconductors, whose depths were 0.18 eV from measured ones on average (21% of the mean depth), though both in gaps of over 3.5 eV were 0.8 eV too high. Formation energies were checked only for 8 interstitial 3d metals in Si, and were 0.43 eV (16%) from measured ones on average, and mostly too low.", "formation_energies": "They are VASP's, all shifted by under 0.01 eV, which is our DFT code's difference from it on single points at a charge of −1, each with its own elements. That is because VASP's PAW files here are lighter."}, "values": {"host_band_gap_in_HSE06_eV": 0.88, "stable_charges": [0, -1], "further_charges_may_be_stable": true, "transition_levels": [{"charges": "0/-1", "above_valence_band_eV": 0.12, "below_conduction_band_eV": 0.76}], "formation_energy_with_fermi_level_at_valence_band_top_eV": {"0": 1.02, "-1": 1.14, "-2": 2.92}, "formation_energy_with_fermi_level_in_mid_gap_eV": 0.7, "growth_for_these_energies": {"favours_the_defect": "most", "chemical_potentials_from_elements_at_0_K_eV": {"Mn": -0.38, "Ga": -0.19}, "in_equilibrium_with": ["solid MnSb from the Materials Project"]}, "unpaired_electrons": {"0": 4, "-1": 5}}, "bader_charges": {"method": "Bader's partition of r²SCAN+rVV10's density in our DFT code, on VASP's structures and spins, in units of e. They are usually much smaller than formal charges.", "by_the_cell's_charge": {"0": {"guest": 0.73, "atom_that_it_replaces": 0.37, "nearest_neighbours": [{"element": "Sb", "count": 4, "mean_charge": -0.48, "in_the_perfect_crystal": -0.37}]}, "−1": {"guest": 0.74, "atom_that_it_replaces": 0.37, "nearest_neighbours": [{"element": "Sb", "count": 4, "mean_charge": -0.52, "in_the_perfect_crystal": -0.37}]}}}, "second_code": {"method": "Our DFT code repeated the stable states in r²SCAN+rVV10 as single points on VASP's structures and spins, with its own PAW files and its own energies of the elements. It then searched each for a lower electronic state, with the spin free and the atoms held. The structures, the band edges, any change in a larger supercell and any hydrogen-like estimate are taken from the first calculation, so those aren't checked.", "levels_above_valence_band": {"(0/−1)": {"VASP_eV": 0.12, "dft_eV": 0.11, "difference_as_percent_of_the_gap": -0.2}}, "formation_energy_from_the_elements_in_mid_gap": {"VASP_eV": 0.51, "dft_eV": 0.51, "difference_as_percent": 0.8}, "search_by_charge": {"0": "It found no state more than 0.05 eV lower.", "−1": "It found no state more than 0.05 eV lower."}}}, "HSE06": {"method": {"name": "HSE06 supercell at one k-point, with the atoms relaxed from where r²SCAN+rVV10 left them after a search in PBEsol, and corrected for its size, with r²SCAN+rVV10's changes of energy in a larger supercell of 128 atoms at four k-points", "program": "Our DFT code, after the semilocal runs in VASP 6.6.1, with our own scripts for the search, the relaxations and the size correction", "known_error": "As it's run here, against 45 measured levels of 3d metals on a site (19 in Si or Ge), this method was 0.18 eV off on average, or 16% of the gap (101% at worst), where guessing mid-gap is 24% off. Any that it didn't find in the gap (7) count as at its edge. That missed our pass mark, since it often mistook the change from one guest to another. As it's run here, 30 levels of 3d metals were 0.18 eV from measured ones on average, or 21% of their mean depth. Any that it didn't find in the gap (5) count as at its edge. The tests of the method as it's run here weren't blind: the calculation, and our rules for which values count, were refined after results on those cases had been seen, though nothing was fitted to them."}, "values": {"host_band_gap_eV": 0.88, "stable_charges": [0, -1], "transition_levels": [{"charges": "0/-1", "above_valence_band_eV": 0.1, "below_conduction_band_eV": 0.78, "doubt": "Its hole may be widely spread, which in so small a cell makes it too deep"}]}}, "DD-RSH-CAM": {"method": {"name": "DD-RSH-CAM supercell at one k-point, with the atoms relaxed from where r²SCAN+rVV10 left them after a search in PBEsol, and corrected for its size, with r²SCAN+rVV10's changes of energy in a larger supercell of 128 atoms at four k-points", "program": "Our DFT code, after the semilocal runs in VASP 6.6.1, with our own scripts for the search, the relaxations and the size correction", "known_error": "As it's run here, against 42 measured levels of 3d metals on a site (19 in Si or Ge), this method was 0.23 eV off on average, or 19% of the gap (89% at worst), where guessing mid-gap is 24% off. Any that it didn't find in the gap (7) count as at its edge. That missed our pass mark, since it often mistook the change from one guest to another. It gave no value for 3 more. As it's run here, 27 levels of 3d metals were 0.44 eV from measured ones on average, or 51% of their mean depth. We count that as a miss. Any that it didn't find in the gap (7) count as at its edge. It gave no value for 3 more, which may be the harder ones. The tests of the method as it's run here weren't blind: the calculation, and our rules for which values count, were refined after results on those cases had been seen, though nothing was fitted to them."}, "values": {"host_band_gap_eV": 1.01, "stable_charges": [0, -1], "transition_levels": [{"charges": "0/-1", "above_valence_band_eV": 0.13, "below_conduction_band_eV": 0.89, "doubt": "Its hole may be widely spread, which in so small a cell makes it too deep"}]}}}, "agreement": "The functionals r²SCAN+rVV10, HSE06 and DD-RSH-CAM agree that this defect can turn negative (an acceptor level), and that it is stable at a charge of 0 and −1. A level counts here however deep it is, and needn't dope the crystal. Further charges may be stable in r²SCAN+rVV10. The one level that can be compared is (0/−1): r²SCAN+rVV10, HSE06 and DD-RSH-CAM put it 14%, 11% and 13% of the way up their gaps, and differ by 3% of the gap. These results aren't independent: the hybrids start from r²SCAN+rVV10's structures and spins, or from each other's, and try no other charge, and r²SCAN+rVV10 takes HSE06's band edges.", "formation_energy_from_the_elements_in_mid_gap": {"about": "The guest comes from its element at 0 K, and any atom that it replaces returns to its own, so no compound limits their chemical potentials. The Fermi level is in the middle of HSE06's gap, and each method has its own lowest charge there. The elements have r²SCAN's structures and magnetic orders in each method, but for weak moments and moves worth under 0.05 eV, and any change that r²SCAN found in a larger supercell is added in each. Unless it's noted otherwise, the r²SCAN and rev-vdW-DF2 values are VASP's, shifted by our DFT code's difference from it on single points in r²SCAN. The HSE06 value comes from the same code and supercells as its levels, with no dispersion forces. The rev-vdW-DF2 value comes from single points in VASP on r²SCAN's structures and spins, at each charge within 0.5 eV of the lowest in r²SCAN. HSE06's and rev-vdW-DF2's formation energies haven't been checked against measurements. HSE06's value rests on elemental Mn, and a hybrid is poorly suited to a magnetic metal.", "r²SCAN+rVV10": {"program": "VASP, shifted towards our DFT code", "charge": -1, "energy_eV": 0.51}, "HSE06": {"program": "our DFT code", "charge": -1, "energy_eV": -0.06, "by_charge_with_fermi_level_at_valence_band_top_eV": {"0": 0.29, "−1": 0.39}}, "rev-vdW-DF2": {"program": "VASP, shifted towards our DFT code", "charge": -1, "energy_eV": 1.1}, "agreement": {"on_the_sign": "too near zero to tell", "spread_eV": 1.16, "spread_as_percent_of_the_mean_size": 208}}, "explaining_quantities": {"about": "These are for the first supercell, and the charges that came out stable, except those whose energy is only an estimate. Each functional relaxes from the last one's structure, and stops once it's predicted to gain under 8 meV more (16 in r²SCAN, after its first step), so distances may be a few hundredths of an Å off its own minimum, or still the last one's. One k-point can split bonds that should be equal, by as much as 6% for a soft centre in a narrow gap, and so a splitting of that size doesn't show a real distortion. A guest's move off its site may be false too. Orbitals are Kohn–Sham ones at the supercell's one k-point, which misses the band edges, and count from that functional's own valence-band top with no correction for the cell's charge, so they aren't transition levels. The nearest atoms needn't all be bonded.", "host_band_edges_on_r²SCAN+rVV10's_structure_with_the_mean_potentials_aligned": {"r²SCAN+rVV10": {"valence_band_top_eV": 0.0, "conduction_band_bottom_eV": 0.5}, "HSE06": {"valence_band_top_eV": -0.2, "conduction_band_bottom_eV": 0.67}}, "host_static_permittivity_in_r²SCAN_principal_values": [16.3, 16.3, 16.3], "r²SCAN+rVV10": {"moments_and_shares": "within VASP's atomic spheres", "nearest_atoms_of_the_replaced_atom_Å": {"Sb": [2.64, 2.64, 2.64, 2.64]}, "by_charge": {"0": {"nearest_atoms_Å": {"Sb": [2.65, 2.65, 2.65, 2.65]}, "guest_off_its_site_Å": 0.09, "largest_move_of_a_host_atom_Å": 0.06, "the_cell's_moment_μB": 4, "moment_on_the_guest_μB": 4.12, "highest_filled_orbital": {"eV": -0.18, "percent_on_the_guest": 6}, "lowest_empty_orbital": {"eV": 0.16, "percent_on_the_guest": 10}}, "-1": {"nearest_atoms_Å": {"Sb": [2.65, 2.65, 2.66, 2.66]}, "guest_off_its_site_Å": 0.1, "largest_move_of_a_host_atom_Å": 0.06, "the_cell's_moment_μB": 5, "moment_on_the_guest_μB": 4.2, "highest_filled_orbital": {"eV": 0.08, "percent_on_the_guest": 10}, "lowest_empty_orbital": {"eV": 1.2, "percent_on_the_guest": 11}}}}, "HSE06": {"moments_and_shares": "Hirshfeld's and Voronoi's, in our DFT code", "nearest_atoms_of_the_replaced_atom_Å": {"Sb": [2.64, 2.64, 2.64, 2.64]}, "by_charge": {"0": {"nearest_atoms_Å": {"Sb": [2.67, 2.67, 2.68, 2.68]}, "guest_off_its_site_Å": 0.08, "largest_move_of_a_host_atom_Å": 0.09, "the_cell's_moment_μB": 4, "moment_on_the_guest_μB": 4.47, "highest_filled_orbital": {"eV": -0.22, "percent_on_the_guest": 3}, "lowest_empty_orbital": {"eV": 0.23, "percent_on_the_guest": 7}}, "-1": {"nearest_atoms_Å": {"Sb": [2.66, 2.66, 2.68, 2.68]}, "guest_off_its_site_Å": 0.09, "largest_move_of_a_host_atom_Å": 0.07, "the_cell's_moment_μB": 5, "moment_on_the_guest_μB": 4.54, "highest_filled_orbital": {"eV": -0.03, "percent_on_the_guest": 6}, "lowest_empty_orbital": {"eV": 1.63, "percent_on_the_guest": 3}}}}, "DD-RSH-CAM": {"moments_and_shares": "Hirshfeld's and Voronoi's, in our DFT code", "nearest_atoms_of_the_replaced_atom_Å": {"Sb": [2.64, 2.64, 2.64, 2.64]}, "by_charge": {"0": {"nearest_atoms_Å": {"Sb": [2.7, 2.7, 2.71, 2.71]}, "guest_off_its_site_Å": 0.09, "largest_move_of_a_host_atom_Å": 0.12, "the_cell's_moment_μB": 4, "moment_on_the_guest_μB": 4.67, "highest_filled_orbital": {"eV": -0.16, "percent_on_the_guest": 2}, "lowest_empty_orbital": {"eV": 0.28, "percent_on_the_guest": 5}}, "-1": {"nearest_atoms_Å": {"Sb": [2.69, 2.69, 2.7, 2.71]}, "guest_off_its_site_Å": 0.09, "largest_move_of_a_host_atom_Å": 0.1, "the_cell's_moment_μB": 5, "moment_on_the_guest_μB": 4.72, "highest_filled_orbital": {"eV": -0.02, "percent_on_the_guest": 4}, "lowest_empty_orbital": {"eV": 1.64, "percent_on_the_guest": 1}}}}}, "structure": {"host": {"relaxed_in": "r²SCAN+rVV10", "relaxed_by": "our DFT code", "cell": {"a": 6.105}, "sites": [["Ga", "4a", 0, 0, 0], ["Sb", "4c", 0.25, 0.25, 0.25]], "starting_structure": "a calculated one from the Materials Project"}, "defect_in_r²SCAN+rVV10": {"supercell_vectors_Å": [[9.157, 0.0, -9.157], [0.0, 9.157, -9.157], [9.157, 9.157, 0.0]], "the_16_nearest_atoms_from_the_guest_by_charge_Å": {"0": [["Sb", -1.49, 1.6, -1.49], ["Sb", 1.5, 1.58, 1.5], ["Sb", -1.54, -1.49, 1.57], ["Sb", 1.57, -1.49, -1.54], ["Ga", -3.06, -2.97, 0.03], ["Ga", 0.03, -2.97, -3.06], ["Ga", 3.08, -2.97, 0.01], ["Ga", 0.0, -2.97, 3.09], ["Ga", -3.03, 0.14, -3.03], ["Ga", 3.07, 0.11, -3.04], ["Ga", -3.04, 0.11, 3.07], ["Ga", 3.05, 0.13, 3.05], ["Ga", -3.03, 3.14, 0.0], ["Ga", -0.01, 3.15, -3.03], ["Ga", 3.05, 3.14, 0.03], ["Ga", 0.04, 3.14, 3.05]], "-1": [["Sb", -1.55, -1.45, 1.58], ["Sb", 1.58, -1.45, -1.55], ["Sb", -1.49, 1.62, -1.49], ["Sb", 1.5, 1.61, 1.5], ["Ga", 0.04, -2.96, -3.05], ["Ga", -3.05, -2.96, 0.04], ["Ga", -0.01, -2.96, 3.08], ["Ga", 3.08, -2.96, -0.01], ["Ga", -3.03, 0.14, -3.03], ["Ga", 3.05, 0.14, 3.05], ["Ga", 3.08, 0.08, -3.05], ["Ga", -3.05, 0.08, 3.08], ["Ga", 0.0, 3.14, -3.03], ["Ga", -3.03, 3.14, 0.0], ["Ga", 3.05, 3.13, 0.03], ["Ga", 0.03, 3.13, 3.05]]}}}, "notes": {"on all the methods": ["Charges from +4 to −4 were calculated, in a supercell of 54 atoms whose images lie 12.9 Å apart. There, at one mean-value k-point, away from Γ, VASP relaxed 62 defect structures with PBEsol, and then, with r²SCAN+rVV10, the best at each charge that the defect held. A relaxation stops, often at its first step in the second functional, once it is predicted to gain under 4 meV more in the first or 8 meV in the second (16 after its first step), and that gain is counted. One that runs out of steps may have up to 50 meV left. The size correction (after Kumagai and Oba) uses a static permittivity of 16.3. Across a direct gap of only 0.53 eV that permittivity may be too large, and so the correction too small. Of the structures in PBEsol, 12 began from random distortions, at charges of +1, 0 and −1. Where PBEsol left other forms near the best there, the lowest few were relaxed in r²SCAN+rVV10 too. That stage found no clearly lower state that is counted.", "Only the nearest neighbours are listed, so longer bonds may be left out.", "Every value leaves out spin–orbit coupling, which in r²SCAN+rVV10 narrows the host's gap by 0.22 eV (42%).", "The host was relaxed with its symmetry kept. On a coarser k-mesh that both codes took, VASP's gap with the supercell's PAW files differs from our DFT code's in HSE06 by +0.007 eV (+0.8%), and in DD-RSH-CAM by +0.060 eV (+5.9%). The conduction-band bottom is set by our DFT code's gap, so depths below it from VASP's cells would change by as much against VASP's own.", "DD-RSH-CAM's share of exact exchange comes from the electronic permittivity in r²SCAN, and wasn't made self-consistent. Fitted to the screening in the random-phase approximation on r²SCAN's bands, its inverse range is 1.16 Å⁻¹.", "The search can still miss a lower structure. In 91 settled defects of a random sample, twelve further random starting structures at each charge that they held lowered the least energy at some Fermi level by over 0.1 eV in 11, in r²SCAN's first supercell. The median of those falls was 0.4 eV (17% of the gap), and the largest 1.9 eV. Counting unstable charges too, 27 of 424 states fell by over 0.1 eV. This record's values include no such further random structures.", "To scale any error here, 0.1 eV is 11% of this crystal's gap in HSE06. The tests and other runs of ours that the methods' notes cite mostly used earlier builds of the programs."], "on r²SCAN+rVV10": ["Aligned by the mean electrostatic potential, HSE06's valence-band top lies 0.20 eV below r²SCAN+rVV10's, and its conduction-band bottom 0.18 eV above r²SCAN+rVV10's, whose gap is 0.50 eV with the supercell's settings. Unless it is said below, a deep level stays put while those edges move, so its depth changes by that edge's shift.", "With r²SCAN+rVV10, VASP also relaxed the states that are stable or nearly so in a larger supercell, of 128 atoms whose images lie 17.3 Å apart, and corrected them likewise. That changed their energies by +0.05 eV at 0 and −0.01 eV at −1. In that cell they and the perfect crystal were last relaxed with four k-points in place of one, which by itself changed their energies by up to 0.01 eV, except that a state with a trapped or a widely spread carrier kept one, and takes that change from a state without it. The results include those changes, while the structures are the first cell's. Any other charge takes the change of the nearest one that was repeated. Counting from the valence-band top, the first cell alone gave (0/−1) at 0.18 eV.", "At a charge of 0 the hole has a wide orbital made of the band's own states, so that hole's energy is counted from the valence-band top, and moves with it from r²SCAN to HSE06.", "At a charge of 0, with four unpaired electrons and 88% of the atoms' spin on one Mn, it has 4 Sb at 2.65 Å, where Ga had 4 Sb at 2.64 Å. At a charge of −1, with five unpaired electrons and 94% of the atoms' spin on one Mn, it has 4 Sb at 2.65 Å, where Ga had 4 Sb at 2.64 Å.", "Where Mn has a partly filled d or f shell, its levels are less sure, since r²SCAN misplaces such a shell. At a charge of +1 a state with five unpaired electrons lay lowest in PBEsol, but had some of its charge in a band. So the one that was kept, with three unpaired electrons, may be an excited state, and that charge more stable than it seems.", "With the Fermi level at the valence-band top, the formation energy is 1.46 eV at a charge of +1 and 6.93 eV at −4. By these runs those charges are never stable, and in a larger cell the defect may not keep them.", "At a charge of −2, where it isn't stable, the last carriers may be the band's own, which only so small a cell holds near the defect.", "The chemical potentials rest on energies at 0 K in r²SCAN+rVV10, by our DFT code, of the elements, the host and any competing phases, each relaxed within its symmetry and searched for lower magnetic states in small cells. Those phases were picked from lists of known and predicted crystals by earlier calculations and learned potentials' estimates, so one may have been missed. Unmeasured cells that seem to be only the host with a little of the guest weren't counted.", "The formation energy depends only on the difference between the two chemical potentials, and other pairs may give the same."], "on HSE06": ["Our DFT code then relaxed the perfect cell and seven of the defect's structures in HSE06, on the same lattice but without dispersion forces. The perfect cell's atoms hardly moved. The valence-band top is the perfect cell's highest level, moved by HSE06's step from its k-point to the true top, and the gap of 0.9 eV is HSE06's by our DFT code.", "A carrier is widely spread in the hybrid. In so small a cell such a hole's exchange with itself and the size correction tend to make its level too deep, and it may really be shallow.", "At each structure's end our DFT code searched for a lower electronic state, with the net spin free. The atoms were held in that search, so it can miss a state that is lower only once they have moved. At a charge of +1 it found a state 0.15 eV lower, with a net moment of 5.0 μB, which isn't counted, since a carrier is in a band or a wide orbital there, which gains too much by exchange with itself in so small a cell.", "With r²SCAN+rVV10, VASP also relaxed the states that are stable or nearly so in a larger supercell, of 128 atoms whose images lie 17.3 Å apart, and corrected them likewise. That changed their energies by +0.05 eV at 0 and −0.01 eV at −1. In that cell they and the perfect crystal were last relaxed with four k-points in place of one, which by itself changed their energies by up to 0.01 eV, except that a state with a trapped or a widely spread carrier kept one, and takes that change from a state without it. HSE06 wasn't run in that cell, and its energies at those charges are given the same changes. Any other charge takes the change of the nearest one that was repeated.", "As the Fermi level rises through the gap, the defect's charge goes from 0 to −1. (0/−1) lies 0.10 eV above the valence-band top and 0.78 eV below the conduction-band bottom. No positive state was found to be stable in the gap (though the crossing (+1/0) lies only 0.42 eV inside the valence band).", "Counting from the valence-band top, the study from r²SCAN+rVV10's energies, in the same gap, has (0/−1) at 0.12 eV.", "At a charge of 0, with four unpaired electrons and 88% of the atoms' spin on one Mn, it has 4 Sb at 2.68 Å, where Ga had 4 Sb at 2.64 Å. At a charge of −1, with five unpaired electrons and 91% of the atoms' spin on one Mn, it has 4 Sb at 2.67 Å, where Ga had 4 Sb at 2.64 Å.", "In HSE06 some of the charge is in a band at a charge of −2 and −4, so those are left out.", "The defect's own relaxation in HSE06 gained 0.03 eV at +1, 0.01 eV at 0 and 0.01 eV at −1. At a charge of 0 a carrier has a wide orbital, which in so small a cell gains up to 0.09 eV too much by exchange with itself, so it may be bound that much less.", "Where Mn has a partly filled d or f shell, its levels are less sure, since its starting structures and spins come from semilocal functionals, and a hybrid too can misplace such a shell."], "on DD-RSH-CAM": ["Our DFT code then relaxed the perfect cell and seven of the defect's structures in DD-RSH-CAM, on the same lattice but without dispersion forces. The perfect cell's atoms hardly moved. The valence-band top is the perfect cell's highest level, moved by DD-RSH-CAM's step from its k-point to the true top, and the gap of 1.0 eV is DD-RSH-CAM's by our DFT code. DD-RSH-CAM's share of exact exchange falls from 100% at short range to 7% at long range, which is the inverse of the crystal's electronic permittivity, and is half way between at 0.4 Å.", "A carrier is widely spread in the hybrid. In so small a cell such a hole's exchange with itself and the size correction tend to make its level too deep, and it may really be shallow.", "At each structure's end our DFT code searched for a lower electronic state, with the net spin free. The atoms were held in that search, so it can miss a state that is lower only once they have moved. At a charge of +1 it found a state 0.22 eV lower, with a net moment of 5.0 μB, which isn't counted, since a carrier is in a band or a wide orbital there, which gains too much by exchange with itself in so small a cell.", "With r²SCAN+rVV10, VASP also relaxed the states that are stable or nearly so in a larger supercell, of 128 atoms whose images lie 17.3 Å apart, and corrected them likewise. That changed their energies by +0.05 eV at 0 and −0.01 eV at −1. In that cell they and the perfect crystal were last relaxed with four k-points in place of one, which by itself changed their energies by up to 0.01 eV, except that a state with a trapped or a widely spread carrier kept one, and takes that change from a state without it. DD-RSH-CAM wasn't run in that cell, and its energies at those charges are given the same changes. Any other charge takes the change of the nearest one that was repeated.", "As the Fermi level rises through the gap, the defect's charge goes from 0 to −1. (0/−1) lies 0.13 eV above the valence-band top and 0.89 eV below the conduction-band bottom. No positive state was found to be stable in the gap (though the crossing (+1/0) lies only 0.40 eV inside the valence band).", "Counting from the valence-band top, the study from r²SCAN+rVV10's energies, in HSE06's gap of 0.9 eV, has (0/−1) at 0.12 eV. That puts (0/−1) 0.76 eV below HSE06's conduction-band bottom.", "At a charge of 0, with four unpaired electrons and 87% of the atoms' spin on one Mn, it has 4 Sb at 2.71 Å, where Ga had 4 Sb at 2.64 Å. At a charge of −1, with five unpaired electrons and 94% of the atoms' spin on one Mn, it has 4 Sb at 2.70 Å, where Ga had 4 Sb at 2.64 Å.", "In DD-RSH-CAM some of the charge is in a band at a charge of −2 and −4, so those are left out.", "The defect's own relaxation in DD-RSH-CAM gained 0.08 eV at +1, 0.04 eV at 0 and 0.03 eV at −1. At a charge of 0 a carrier has a wide orbital, which in so small a cell gains up to 0.11 eV too much by exchange with itself, so it may be bound that much less.", "Where Mn has a partly filled d or f shell, its levels are less sure, since its starting structures and spins come from semilocal functionals, and a hybrid too can misplace such a shell."]}, "run_times": ["HSE06 single point, with a search for lower states, in our DFT code (54 atoms): 275 s on 8 vCPUs (AMD EPYC).", "HSE06 relaxation, with a search for lower states, in our DFT code, 8 runs (54 atoms): 132 to 2,511 s each on 8 vCPUs (AMD EPYC, Intel Xeon).", "HSE06 band edges of the host in our DFT code (2 atoms): 5 s on 16 vCPUs (AMD EPYC).", "DD-RSH-CAM single point, with a search for lower states, in our DFT code (54 atoms): 374 s on 8 vCPUs (AMD EPYC).", "DD-RSH-CAM relaxation, with a search for lower states, in our DFT code, 8 runs (54 atoms): 316 to 1,345 s each on 8 vCPUs (AMD EPYC, Intel Xeon).", "DD-RSH-CAM band edges of the host in our DFT code (2 atoms): 7 s on 16 vCPUs (AMD EPYC).", "HSE06 single point of a reference in our DFT code, 2 runs (4 to 29 atoms): 24 to 716 s each on 8 vCPUs (AMD EPYC).", "r²SCAN+rVV10 single point, with a search for lower states, in our DFT code, 3 runs (54 atoms): 52 to 362 s each on 8 vCPUs (AMD EPYC, Intel Xeon).", "r²SCAN+rVV10 single point of a reference in our DFT code, 2 runs (4 to 29 atoms): 15 to 79 s each on 8 vCPUs (AMD EPYC, Intel Xeon)."]}